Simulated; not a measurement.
{"formula": "LaScRh2Ga2", "space_group": "P-3m1", "property": "optical response and colour of a metal", "method": {"name": "r²SCAN", "program": "dft", "known_error": "In our tests on 21 metals, its reflectance near 633 nm missed the measured one by 4 percentage points in the median, but by 19 to 28 in copper, TiN and AuAl₂, and in an earlier test by 38 in VN."}, "notes": ["The spectrum is that of independent particles, without local fields or spin–orbit coupling. The free electrons' damping isn't calculated, but taken as 0.1 eV. The transitions between bands are smeared by 0.1 eV, and their lifetimes, which would smooth peaks and dips, are left out.", "A reflectance is a flat surface's at normal incidence, and the colour is that of its mirror reflection in daylight. They and ε are means over polarisations. The film is free-standing and has that mean ε, and the sunlight is AM1.5G. The sphere is far smaller than the wavelength, and a value for a range is a mean over photon energy.", "r²SCAN misplaces the f levels of La, so the transitions from or to them are unreliable.", "The lowest plasmon is taken as the first energy at which ε₁ rises through zero with an ε₂ under 2, or under 5 if that zero is sharp. The strongest peak of energy loss can lie far higher. Over 8 eV ε₁ often grazes zero, so the plasmon can be many eV wide, and another zero could have counted. Its energy hasn't been tested against measurement."], "structure": {"cell": {"a": 4.358, "c": 7.19}, "sites": [["La", "1a", 0, 0, 0], ["Sc", "1b", 0, 0, 0.5], ["Rh", "2d", "1/3", "2/3", 0.3588], ["Ga", "2d", "1/3", "2/3", 0.718]], "relaxed_in": "r²SCAN", "starting_structure": "a calculated one from the Alexandria database"}, "values": {"unscreened_plasma_energy_of_free_electrons_eV": 3.35, "least_unscreened_plasma_energy_over_polarisations_eV": 2.36, "polarisation_of_plasmon_and_onset": "across c", "lowest_plasmon_eV": 13.53, "interband_onset_eV": null, "reflectance_percent": {"450 nm": 46, "550 nm": 50, "633 nm": 56, "650 nm": 56}, "permittivity_at_633_nm": {"ε1": -3.1, "ε2": 18}, "interband_ε2": {"0.5 eV": 60, "0.75 eV": 43, "1 eV": 30, "1.25 eV": 25, "1.5 eV": 22, "2 eV": 17, "3 eV": 12, "5 eV": 7.5}, "plasmonic_quality_−ε1/ε2_at_633_nm": 0.17, "colour_CIELAB": {"L*": 76, "a*": 3, "b*": 4, "C*": 5}, "sunlight_absorbed_by_an_opaque_piece_percent": 45, "daylight_through_a_10_nm_film_percent": 30, "width_of_hyperbolic_range_eV": 0.0, "absorption_of_a_small_sphere_in_water_um2_per_um3": {"400 to 700 nm": 18, "700 to 1350 nm": 5.7}, "mean_interband_ε2_from_800_to_2500_nm": 33}, "ground_state": {"method": "r²SCAN", "program": "dft", "energy_above_hull_meV_per_atom": 33, "magnetic_order": "none"}, "notes_on_the_results": {"notes": ["The free electrons' plasma energy is 3.35 eV (3.8 across c and 2.4 along c). The plasmon is given for light polarised across c, where the crystal conducts best. That polarisation's ε₁ first rises through zero at 2.48 eV, but with an ε₂ of 14 that is too damped to count as a plasmon. The lowest zero that is sharp, or has little loss, is the plasmon at 13.53 eV. By axis, the lowest plasmons are: none under 8 eV (a zero at 2.48 eV is too damped) across c and 6.66 eV (a zero at 0.33 eV is too damped) along c.", "For light polarised across c, the ε₂ of the transitions between bands is already over 1 at 0.3 eV, the lowest energy that is looked at, so no onset is given. A clear window, in which it stays under 1 just above the plasmon, is looked for only where the plasmon lies under 5 eV.", "At 633 nm, depending on the polarisation, it reflects 54% across c and 58% along c, a contrast of 3 points by the unrounded values.", "The absorption of a small sphere of it in water has no strong, clear peak between 0.5 and 5 eV, but rises to 71 μm² per μm³ by 5 eV. The sphere's plasmon needs ε₁ near −3.5 and a small ε₂.", "From 3.05 eV to 4.06 eV, ε₁ is negative for one polarisation and positive for another, and that is the widest of several such stretches. But to count as hyperbolic it has to be larger in size than ε₂ in both, and no such range is 0.05 eV wide. Within that stretch it comes nearest at 3.76 eV, where ε is −1.7 + 9.3i across c and 2.9 + 9.6i along c."]}, "run_times": {"this_property": ["r²SCAN single point with independent-particle optics (6 atoms, 600 k-points, 104 bands, k·p interpolation between the k-points): 69 s on 4 vCPUs (AMD EPYC)."]}}